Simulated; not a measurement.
{"formula": "Tl2PbPaBr8", "space_group": "P2/m", "property": "orbital make-up of the electronic states", "method": {"name": "r²SCAN+rVV10, with Löwdin's projections of the states", "program": "our DFT code", "known_error": "In our tests on 61 crystals, our DFT code and VASP agreed within 0.05 eV on a centre and 1 point on a share nine times in ten, but another choice of orbitals often changes a share by 10 to 60% of itself, and typically moves a centre by 0.1 eV, or by 0.3 for an early metal's d and 0.7 for a metal's p."}, "notes": ["Our DFT code projects the states on free atoms' orbitals, made orthogonal by Löwdin's method, and our own script averages over energy, so counts and shares are approximate.", "A shell's centre is the mean energy of the middle 80% of its filled states, over all its element's atoms, and its marks are the means around their 10% and 90% points. Its count includes its share of the bonds, so a formally empty shell has one too.", "Energies are from the valence-band top, and states are counted down to −12 eV, or −17 for Tl 6s, Tl 6p, Pb 6s, Pb 6p, Pa 6d and Br 4p. A shell may have gaps between its marks, so its centre is a mean and needn't be a level. Weight in a distant band can pull a mark far out, and the centre too.", "In reality the 5f states of Pa are much changed by spin–orbit coupling and by correlation, which are left out, so their figures are only a rough guide.", "The shares of the highest filled and the lowest empty state are means over any states that are degenerate with them. Those within 0.3 eV can differ, since a flatter band nearby can outweigh that state.", "The rest of the states lies in shells that aren't named, such as most elements' outer s, or in no orbital, as between the atoms. Most metals' empty p shells aren't projected on, so their neighbours' counts and shares take in part of that weight.", "The d shell of Pa is wide enough to take in part of the neighbours' states, so its weight in the filled states can be too high.", "These states are calculated without spin–orbit coupling, which would split Br 4p, Pb 6p and Tl 6p.", "The remaining notes are on the crystal's structure and ground state.", "Few compounds of Pa have been made, so a missing competing phase is likelier than usual.", "A partly filled 5f shell has several states in r²SCAN, and a calculation can end in one that is up to 0.1 eV per atom above the lowest, with another gap and another ranking of the magnetic orders.", "r²SCAN puts the filled 5f levels of protactinium too high and the empty ones too low, so the real gap may be much wider than r²SCAN's, as it was by 1.5 to 2 eV in our tests of three dioxides.", "With spin–orbit coupling a gap in r²SCAN+rVV10 is usually too narrow, so it needn't be nearer the real one than the gap without.", "r²SCAN+rVV10 can choose the wrong magnetic order, or give one to a crystal that really has none."], "caution": "The crystal's structure or ground state is in some doubt; see the notes after the results.", "values": {"filled_shells": {"Tl 6s": {"electrons_per_atom": 2.0, "centre_eV": -4.7, "lower_mark_eV": -5.9, "upper_mark_eV": -1.5}, "Tl 6p": {"electrons_per_atom": 0.8, "centre_eV": null, "lower_mark_eV": null, "upper_mark_eV": -2.2}, "Pb 6s": {"electrons_per_atom": 2.0, "centre_eV": -8.01, "lower_mark_eV": -9.1, "upper_mark_eV": -2.3}, "Pb 6p": {"electrons_per_atom": 1.3, "centre_eV": null, "lower_mark_eV": null, "upper_mark_eV": -2.9}, "Pa 6d": {"electrons_per_atom": 2.2, "centre_eV": null, "lower_mark_eV": null, "upper_mark_eV": -3.0}, "Pa 5f": {"electrons_per_atom": 1.8, "centre_eV": -1.24, "lower_mark_eV": -3.4, "upper_mark_eV": 0.0}, "Br 4p": {"electrons_per_atom": 5.3, "centre_eV": -3.2, "lower_mark_eV": -4.6, "upper_mark_eV": -2.0}}, "shares_within_0.3_eV_of_the_valence_band_top_percent": {"Pa 5f": 100}, "shares_within_0.3_eV_of_the_conduction_band_bottom_percent": {"Pa 5f": 86, "Br 4p": 10, "Tl 6p": 1, "the rest": 2}, "shares_of_the_highest_filled_state_percent": {"Pa 5f": 100}, "shares_of_the_lowest_empty_state_percent": {"Pa 5f": 86, "Br 4p": 7, "Tl 6p": 3, "Pb 6p": 2, "the rest": 2}, "other_spins_edge_below_the_valence_band_top_eV": 1.17, "other_spins_edge_above_the_conduction_band_bottom_eV": 0.34, "top_and_bottom_have_opposite_spins": false}, "structure": {"cell": {"a": 6.636, "b": 8.864, "c": 7.791, "beta": 89.76}, "sites": [["Tl", "2i", 0, 0.2454, 0], ["Pb", "1g", 0.5, 0, 0.5], ["Pa", "1h", 0.5, 0.5, 0.5], ["Br", "2m", 0.2614, 0, 0.1811], ["Br", "2n", 0.2992, 0.5, 0.1906], ["Br", "4o", 0.2456, 0.2683, 0.6256]], "relaxed_in": "r²SCAN+rVV10", "starting_structure": "a calculated one from the Alexandria database"}, "ground_state": {"method": "r²SCAN+rVV10", "program": "our DFT code", "energy_above_hull_meV_per_atom": 79, "magnetic_order": "ferromagnetic", "kind_of_order_is_decided_in_this_method": false}, "notes_on_the_results": {"notes": ["Part of Tl 6p lies far down, among the s bands, which pull its lower mark down to −15.1 eV, and can pull its centre too, which comes out at −5.30 eV, so neither is given as a value.", "Part of Pb 6p lies far down, among the s bands, which pull its lower mark down to −14.6 eV, and can pull its centre too, which comes out at −5.03 eV, so neither is given as a value.", "Part of Pa 6d lies far down, among the s bands, which pull its lower mark down to −15.7 eV, and can pull its centre too, which comes out at −5.66 eV, so neither is given as a value.", "The remaining notes are on the crystal's structure and ground state.", "The ground state's moments on protactinium are the spins alone, without the orbital moments that spin–orbit coupling brings. The real moments on protactinium, and their order, may be quite different, or they may vanish.", "The magnetic order is undecided, since the lowest states are too close to rank with confidence."]}, "run_times": {"this_property": ["Our DFT code, r²SCAN+rVV10 single point with density of states (12 atoms, 48 k-points, 441-point k-mesh for the density of states, spin-polarised): 95 s on 16 vCPUs (Intel Xeon)."]}}